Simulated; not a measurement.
{"formula": "TaRhGe", "space_group": "Pnma", "property": "Seebeck coefficient against doping and temperature", "of": {"carriers": "electrons"}, "method": {"name": "Boltzmann equation at a constant relaxation time, on r²SCAN's bands with spin–orbit coupling", "program": "The DFT code and BoltzTraP2 26.3.1", "known_error": "In our tests on six undoped semimetals at 300 K, it had the wrong sign in four, and missed the measured coefficients by 9 to 177 μV/K. In later tests with the DFT code on ScAs and WSi₂, whose bands overlap by over 1 eV, it had the right signs, and missed their small coefficients by up to 7 μV/K. Our only test on a doped crystal whose bands overlap by over 0.1 eV in r²SCAN was Cu₃SbSe₄, which is really a semiconductor, and there it missed measured coefficients by up to 340 μV/K."}, "notes": ["BoltzTraP2 interpolated the bands from 772 k-points that symmetry leaves distinct, and misses further points near the edges by about 3 meV.", "Each mass is that of one parabolic band with as many electrons and the same conductivity or Seebeck coefficient. Those are of the electrons alone, and count the undoped crystal's own among them.", "The values without an axis are for grains of all orientations side by side.", "While one sign of carrier conducts, the coefficient depends on how the relaxation time changes with energy, and not on its length. The second set of values has scattering in proportion to the density of states, which in doped crystals missed measurements by more, nearly always falling short, and sometimes had the wrong sign. Among undoped semimetals it had the measured sign in CoSi, NbP, NbAs, TaAs and ScAs, but on r²SCAN's bands not in Fe₂VAl.", "Doping only moves the Fermi level in the static crystal's bands, which is crude at 10²¹ per cm³. Phonon drag and polarons are left out, and whether the crystal can be so doped or so heated isn't calculated.", "The remaining notes are on the crystal's structure and ground state.", "A real form can lie above another if it is made at high pressure or temperature. DFT can also misrank two forms, as r²SCAN puts rutile above anatase, and hcp Co above bcc."], "caution": "Some of these results are doubtful; see the notes after them.", "structure": {"cell": {"a": 6.432, "b": 3.827, "c": 7.426}, "sites": [["Ta", "4c", 0.0279, 0.25, 0.1777], ["Rh", "4c", 0.1436, 0.25, 0.5632], ["Ge", "4c", 0.26, 0.25, 0.8759]], "relaxed_in": "r²SCAN", "starting_structure": "a calculated one from the Materials Project"}, "values": {"net_doping_per_cm3": [1e+18, 1e+19, 1e+20, 1e+21], "seebeck_coefficient_microvolt_per_K": {"300 K": [19, 18, 15, -22], "600 K": [11, 11, 8, -24], "900 K": [4, 3, 1, -22]}, "seebeck_coefficient_with_scattering_by_density_of_states_microvolt_per_K": {"300 K": [-23, -24, -27, -11], "600 K": [-28, -28, -28, -13], "900 K": [-25, -24, -24, -10]}, "seebeck_coefficient_by_axis_microvolt_per_K": {"a": {"300 K": [26, 26, 24, -10], "600 K": [26, 26, 24, -4], "900 K": [21, 21, 20, -1]}, "b": {"300 K": [15, 14, 9, -29], "600 K": [4, 4, 0, -33], "900 K": [-4, -4, -7, -30]}, "c": {"300 K": [15, 15, 13, -22], "600 K": [5, 5, 2, -29], "900 K": [-5, -5, -8, -33]}}, "conductivity_over_relaxation_time_1e18_per_ohm_m_s": {"300 K": [39, 39, 38, 43], "600 K": [43, 43, 43, 46], "900 K": [48, 48, 48, 50]}, "conductivity_over_relaxation_time_by_axis_1e18_per_ohm_m_s": {"a": {"300 K": [39, 39, 38, 36], "600 K": [42, 42, 41, 39], "900 K": [44, 44, 44, 42]}, "b": {"300 K": [50, 50, 49, 64], "600 K": [59, 59, 59, 67], "900 K": [67, 67, 67, 72]}, "c": {"300 K": [28, 28, 27, 30], "600 K": [30, 30, 30, 32], "900 K": [33, 33, 33, 35]}}, "undoped_seebeck_coefficient_microvolt_per_K": {"300 K": 19, "600 K": 11, "900 K": 4}, "undoped_seebeck_coefficient_with_scattering_by_density_of_states_microvolt_per_K": {"300 K": -23, "600 K": -28, "900 K": -25}, "undoped_seebeck_coefficient_by_axis_microvolt_per_K": {"a": {"300 K": 26, "600 K": 26, "900 K": 21}, "b": {"300 K": 15, "600 K": 4, "900 K": -4}, "c": {"300 K": 15, "600 K": 5, "900 K": -5}}, "undoped_conductivity_over_relaxation_time_1e18_per_ohm_m_s": {"300 K": 39, "600 K": 43, "900 K": 48}, "undoped_conductivity_over_relaxation_time_by_axis_1e18_per_ohm_m_s": {"a": {"300 K": 39, "600 K": 42, "900 K": 44}, "b": {"300 K": 50, "600 K": 59, "900 K": 67}, "c": {"300 K": 28, "600 K": 30, "900 K": 33}}, "undoped_carriers_of_each_sign_per_cm3": {"300 K": 3.8e+20, "600 K": 5.3e+20, "900 K": 7.8e+20}, "fermi_level_above_the_conduction_band_bottom_eV": {"300 K": [0.19, 0.19, 0.2, 0.3], "600 K": [0.2, 0.21, 0.21, 0.3], "900 K": [0.22, 0.22, 0.22, 0.29]}, "conductivity_mass_in_electron_masses": {"300 K": [0.49, 0.49, 0.5, 0.69], "600 K": [0.59, 0.6, 0.61, 0.78], "900 K": [0.77, 0.78, 0.79, 0.95]}, "seebeck_mass_in_electron_masses": {"300 K": [0.99, 0.99, 1.0, 1.0], "600 K": [1.0, 1.0, 1.0, 1.1], "900 K": [1.1, 1.1, 1.1, 1.2]}, "highest_power_factor_over_relaxation_time_1e10_W_per_m_K2_s": {"300 K": 2.1, "600 K": 2.7, "900 K": 2.5}, "doping_at_that_power_factor_per_cm3": {"300 K": 1e+21, "600 K": 1e+21, "900 K": 1e+21}, "seebeck_coefficient_at_that_power_factor_microvolt_per_K": {"300 K": -22, "600 K": -24, "900 K": -22}, "overlap_of_these_bands_eV": 0.33}, "ground_state": {"method": "r²SCAN", "program": "dft", "energy_above_hull_meV_per_atom": 27, "magnetic_order": "none"}, "notes_on_the_results": {"notes": ["The undoped crystal's own electrons and holes change the coefficient by 10 μV/K or more up to 10²⁰ per cm³ at 300 K, up to 10²¹ at 600 K and up to 10²¹ at 900 K, and the second set's often at heavier doping and lower temperature too. Those values, of which some even have their sign reversed, hang on the overlap, and on giving electrons and holes the same relaxation time. HSE06 gives these bands no gap.", "The bands have an overlap of 0.33 eV, against an overlap of 0.38 eV without spin–orbit coupling. A narrow gap or an overlap can change much with the method, and these results with it.", "Within 0.3 eV of their bottom, the conduction bands have minima at a point near k = (0.32, 0, 0.42) (4 valleys). Here k is in the reciprocal axes of the conventional cell. Valleys with a barrier of under 15 meV between them count as one.", "If the real crystal has a gap, even HSE06 may leave it too narrow or closed, since the structure was relaxed without one, which can move the bonds that set it.", "The undoped values hang on the overlap, and the coefficient above all on the assumption that electrons and holes have the same relaxation time. At 300, 600 and 900 K the two sets disagree even in its sign, so the bands alone don't settle it.", "The highest power factor is sought among the dopings of 10¹⁷ to 10²¹ per cm³ that give the coefficient the carriers' own sign, and leave the Fermi level within 0.5 eV of the overlap. At 300, 600 and 900 K it is still rising at one of those limits. At 300, 600 and 900 K its coefficient is under 100 μV/K in size, so the carriers' own conduction of heat would leave a poor thermoelectric.", "The remaining notes are on the crystal's structure and ground state.", "The crystal lies 27 meV per atom above another structure of this formula, one built by analogy with a form of TaRhSn, in space group F-43m."]}, "run_times": {"this_property": ["r²SCAN+SOC single point with band energies, 7 runs (12 atoms, 320 k-points): from 60 s (bands at 52 k-points) to 1.8 min (bands at 135 k-points) on 16 vCPUs (Intel Xeon), summing to 9.8 min.", "BoltzTraP2, band interpolation and Boltzmann transport (12 atoms, 12 bands, 772 irreducible k-points): 23 s on 4 vCPUs (AMD EPYC).", "BoltzTraP2, band interpolation and search for valleys (12 atoms, 12 bands, 772 irreducible k-points): 19 s on 4 vCPUs (AMD EPYC).", "Together these used 2.7 vCPU-hours."]}}